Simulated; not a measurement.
{"formula": "AuAmBr6", "space_group": "C2/m", "property": "refractive index and optical absorption", "method": {"name": "r²SCAN+rVV10 by independent particles, moved to HSE06's gap, without excitons, local fields, phonons or spin–orbit coupling", "program": "dft", "known_error": "In our test on PbTe, whose gap spin–orbit coupling nearly closes, this method falsely made it a solar cell of 28% efficiency."}, "notes": ["Spin–orbit coupling, which is left out, splits a partly filled f shell, and may change the gap and this spectrum markedly.", "The onsets share the error of HSE06's gap. We have no test on such magnets, and in our tests on four magnetic dioxides of actinides HSE06 missed the measured gap by 0.3 eV on average.", "The remaining notes are on the crystal's structure and ground state.", "Nearly all the compounds of Am from which the hull is built are copies of like elements' compounds, so a missing competing phase is likelier than usual.", "A partly filled 5f shell has several states in r²SCAN, and a calculation can end in one that is up to 0.1 eV per atom above the lowest, with another gap and another ranking of the magnetic orders. In our tests against measurement, r²SCAN bound trivalent americium too weakly, by about 0.8 eV for each Am atom, and tetravalent by 0.4. So it can make americium divalent where it really isn't.", "The ground state's moments on americium are the spins alone, without the orbital moments that spin–orbit coupling brings. In trivalent americium, the usual kind, the orbital moment cancels the spin, so americium may really have no moment.", "r²SCAN puts the filled 5f levels of americium too high and the empty ones too low, so the real gap may be much wider than r²SCAN's, as it was by 1.5 to 2 eV in our tests of three dioxides.", "The ground state's two gaps alone don't show whether spin–orbit coupling has inverted the bands.", "With spin–orbit coupling a gap in r²SCAN+rVV10 is usually too narrow, unless the bands are inverted, so it needn't be nearer the real one than the gap without.", "r²SCAN+rVV10 can choose the wrong magnetic order, or give one to a crystal that really has none."], "caution": "Some of these results are doubtful; see the notes after them.", "values": {"refractive_index_at_long_wavelengths": 2.48, "electronic_permittivity": 6.19, "refractive_index_at_589_nm": 2.53, "refractive_index_at_589_nm_by_polarisation": {"at 38° from c": 2.06, "at 15° from a": 2.35, "along b": 3.2}, "birefringence_at_long_wavelengths": 0.556, "birefringence_at_589_nm": 1.144, "abbe_number": null, "onset_of_direct_absorption_at_1_per_μm_eV": 1.26, "onset_above_band_gap_eV": 0.05, "onset_of_direct_absorption_at_10_per_μm_eV": 1.44, "direct_absorption_at_589_nm_per_μm": 6.3, "efficiency_of_an_ideal_solar_cell_0.5_μm_thick_by_direct_absorption_percent": 31.4}, "structure": {"cell": {"a": 7.167, "b": 10.725, "c": 7.243, "beta": 113}, "sites": [["Au", "2a", 0, 0, 0], ["Am", "2d", 0, 0.5, 0.5], ["Br", "4i", 0.2729, 0, 0.7273], ["Br", "8j", 0.2029, 0.1711, 0.2192]], "relaxed_in": "r²SCAN+rVV10", "starting_structure": "a guess, made by putting other elements into a known structure and scaling its cell"}, "ground_state": {"method": "r²SCAN+rVV10", "program": "dft", "energy_above_hull_meV_per_atom": 78, "magnetic_order": "antiferromagnetic"}, "notes_on_the_results": {"notes": ["Spin–orbit coupling takes much of r²SCAN+rVV10's gap, so this spectrum, which lacks it, may be far from the real one.", "Every transition is moved up by 0.78 eV, which makes the least direct gap 1.26 eV, as in HSE06. The band gap in HSE06 is 1.21 eV, and without phonons nothing is absorbed between the two.", "The transition across r²SCAN+rVV10's least direct gap is weak: its Kane energy 2|p|²/m is 0.05 eV, as a mean over polarisations. No transition at that point up to 3.0 eV higher has a mean Kane energy of 1 eV.", "Some polarisation reaches 1 per μm at 1.26 eV, and at 1.47 eV all of them do, a spread of 0.21 eV. The first polarisation lies at 54° from c and the last at 31° from a, 90° apart.", "Up to 8 eV, the mean ε₂, smoothed by 0.1 eV, has 6 peaks, of which the lowest in energy and the most prominent are 3.5 at 1.4 eV, 6.6 at 2.3 eV, 3.3 at 3.4 eV and 4.3 at 5.2 eV.", "Light of 589 nm lies above the direct gap, so the index there is the real part of a complex one, which we haven't tested and which can change fast with the wavelength. The mean index doesn't rise from 656 nm to 486, where it is 2.64 and 1.54, so it has no Abbe number.", "The mean indices, the absorption, its onsets and the efficiency are from n and k averaged over the three principal polarisations, whose permittivities are the eigenvalues of the complex tensor. The electronic permittivity is the mean of those eigenvalues in the static limit, and so needn't be the mean index squared. At 589 nm the three polarisations have indices of 2.06, 2.35 and 3.20, and coefficients 4πk/λ of 13, 1.7 and 3.9 per μm. The onsets that are given for single polarisations are for linear ones, which needn't be these. Where the polarisations differ much, a real film or powder can be far from their mean, depending on its grains' size and orientation.", "Sunlight (AM1.5G) offers 39.3 mA/cm² above the band gap of 1.21 eV, of which a film 500 nm thick on a mirror, with no reflection at its front, absorbs 37.1. With only the radiative loss of a perfect absorber with that gap, a film's efficiency would be 31.4%. That is as uncertain as the absorption near the edge.", "The shift exceeds the gap that it corrects, so the strength of the absorption near the edge is uncertain. Where that absorption is strong, the index is uncertain too, even at long wavelengths. In a magnet one shift for all transitions is crude, and those within an ion's own shell, which colour many such crystals, are missing. Local fields would lower the index and the absorption most for light polarised perpendicular to its chains. With Am, spin–orbit coupling could lower the edge by anything from almost nothing to about 1.2 eV, and no value from this spectrum is corrected for that. If p, d or f levels of Au and Am form a band edge, spin–orbit coupling mixes them, which can brighten a weak or forbidden transition, though not one that parity forbids, and can shrink the spread between polarisations. r²SCAN+rVV10 misplaces the f levels of Am, so the transitions from or to them are unreliable.", "The remaining notes are on the crystal's structure and ground state.", "The crystal's relaxation moved far from the starting structure."]}, "run_times": {"this_property": ["HSE06 single point with band energies (16 atoms, 18 k-points, bands at 7 k-points, spin-polarised): 14 min on 16 vCPUs (Intel Xeon).", "HSE06 single point with band energies (16 atoms, 18 k-points, bands at 7 k-points, spin-polarised): 23 min on 32 vCPUs (Intel Xeon).", "PBEsol+U single point, 2 runs (16 atoms, 9 k-points, spin-polarised): 22 to 44 s each on 4 vCPUs (Intel Xeon).", "PBEsol+U single point (16 atoms, 9 k-points, spin-polarised): 19 s on 16 vCPUs (Intel Xeon).", "PBEsol+U search for the lowest filling of the orbitals (16 atoms, 9 k-points, spin-polarised, light settings): 7.1 min on 4 vCPUs (Intel Xeon).", "r²SCAN+rVV10 single point with independent-particle optics, 2 runs (16 atoms, 96 k-points, spin-polarised): 2.4 min (1 k-point for the optics, 46 empty bands) and 25 min (113 empty bands, k·p interpolation between the k-points) on 16 vCPUs (Intel Xeon).", "Together these used 24 vCPU-hours."]}}